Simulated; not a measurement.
{"formula": "ZnGeP2", "space_group": "I-42d", "property": "the elastic constants, and the bulk, shear and Young's moduli", "method": {"name": "small strains, starting from the crystal as relaxed in AM05", "program": "VASP 6.6.1", "run_in": "AM05", "as_run": ["VASP strained the relaxed crystal, in AM05."], "in_general": "The cell is strained slightly along each independent direction, its atoms are relaxed, and the elastic constants are read from the stresses, in the ground state's own method and magnetic order. The moduli are Hill's means for a dense polycrystal at 0 K. They say how a perfect crystal gives at first, and nothing of when it yields or breaks. Our DFT code, VASP or ABINIT gives the forces and stresses, and our own scripts fit the constants to them. Outside our DFT code they also relax the atoms, and they correct VASP's stress for its cutoff."}, "notes": ["VASP strained the relaxed crystal, in AM05."], "values": {"bulk_modulus_in_GPa": 81, "shear_modulus_in_GPa": 52, "Young's_modulus_in_GPa": 128}, "structure": {"cell": {"a": 5.433, "c": 10.718}, "sites": [["Zn", "4a", 0, 0, 0], ["Ge", "4b", 0, 0, 0.5], ["P", "8d", 0.2524, 0.25, 0.125]], "relaxed_in": "AM05", "starting_structure": "a measured one from the Crystallography Open Database"}, "notes_on_the_results": {"notes": ["Elastic constants in GPa (atoms relaxed under strains of about 1%, x along a and y in the plane of a and b): C₁₁ = 129, C₁₂ = 55.6, C₁₃ = 57.1, C₃₃ = 128, C₄₄ = 66.6, C₆₆ = 66.5.", "A polycrystal, by Hill's mean: bulk modulus 80.6 GPa, shear modulus 52.0 GPa, Young's modulus 128 GPa, Poisson's ratio 0.23."]}, "run_times": {"this_calculation": ["The learned potential PET-OMat, finite-difference Hessian to precondition DFT's relaxation, 4 runs (8 atoms): 9 to 10 s each on 4 vCPUs (AMD EPYC), summing to 37 s.", "VASP, AM05 relaxation in a fixed cell for the elastic constants, 4 runs (8 atoms, 147 k-points): from 59 s (2 steps) to 96 s (3 steps) on 16 vCPUs (AMD EPYC), summing to 5.2 min.", "Together these used 86 vCPU-minutes."]}}